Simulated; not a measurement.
{"formula": "Ra2EuBiO6", "space_group": "C2/m", "property": "effective masses", "method": {"name": "r²SCAN without spin–orbit coupling or phonons, as the bare bands' conductivity masses, averaged over each edge's carriers at 300 K", "program": "The DFT code and BoltzTraP2 26.3.1", "known_error": "We have no test on magnets or on bands as narrow as its electrons', whose masses depend strongly on the functional, and whose real carriers often hop as small polarons."}, "notes": ["A carrier's mass is the harmonic mean over directions.", "The distance to the next band is the least at one k-point, among the states within 0.1 eV of the edge.", "The masses are averaged over magnetic domains.", "Spin–orbit coupling on its heavy atoms can change the masses markedly.", "The moments are held in their order, which a real crystal may have lost at 300 K. Another order, even of nearly the same energy, can halve or double a heavy mass.", "The magnetic cell is 4 times as large as the crystal's primitive cell. That folds the bands, so the next band can be the same one, brought from another wavevector.", "The remaining notes are on the crystal's structure and ground state.", "Nearly all the compounds of Ra from which the hull is built are copies of like elements' compounds, so a missing competing phase is likelier than usual.", "r²SCAN puts Eu's filled 4f levels too high, which narrows the gap of a compound of divalent Eu or closes it, and its volume can be 5% too small. It also binds trivalent Eu too weakly, by about 0.6 eV for each Eu atom beyond its usual error, in our test against measurement.", "Beside the open 4f shell of trivalent Ce, Eu or Yb, the gap in r²SCAN usually opens at the 4f levels, and was 4 to 8 times too narrow in our tests on five oxides.", "r²SCAN can choose the wrong magnetic order, or give one to a crystal that really has none."], "caution": "Some of these results are doubtful; see the notes after them.", "structure": {"cell": {"a": 10.738, "b": 6.181, "c": 6.205, "beta": 125.31}, "sites": [["Ra", "4i", 0.2498, 0, 0.7498], ["Eu", "2a", 0, 0, 0], ["Bi", "2d", 0, 0.5, 0.5], ["O", "4i", 0.2597, 0, 0.2418], ["O", "8j", 0.0089, 0.2593, 0.2688]], "relaxed_in": "r²SCAN", "starting_structure": "a guess, made by putting other elements into another crystal's structure, with its cell estimated from like compounds, by learned potentials and a fit to DFT's volumes"}, "values": {"electron_mass_mₑ": 6.9, "electron_masses_by_direction_mₑ": {"at 10° from the normal to the bc plane": 4.6, "along b": 9.2, "at 10° from c": 9.5}, "electron_density_of_states_mass_mₑ": 5.2, "effective_density_of_conduction_states_at_300_K_per_cm3": 3e+20, "distance_to_the_next_conduction_band_of_its_spin_eV": 0.1, "hole_mass_mₑ": 2.1, "hole_masses_by_direction_mₑ": {"at 20° from the normal to the bc plane": 1.4, "along b": 2.7, "at 15° from [10−1]": 3.2}, "hole_density_of_states_mass_mₑ": 2.8, "effective_density_of_valence_states_at_300_K_per_cm3": 1.2e+20, "distance_to_the_next_valence_band_of_its_spin_eV": 0.01}, "ground_state": {"method": "r²SCAN", "program": "dft", "energy_above_hull_meV_per_atom": 0, "magnetic_order": "antiferromagnetic", "kind_of_order_is_decided_in_this_method": false}, "notes_on_the_results": {"notes": ["The gap of these bands, 0.38 eV, is well under HSE06's, 3.23, so their edges may be other states than the real ones, or have other shapes.", "The remaining notes are on the crystal's structure and ground state.", "Its Eu has a moment of about 6 μB, which marks it as trivalent, or nearly so. The real trivalent ion has no moment in its ground state, since its orbital moment, which is left out here, cancels its spin. r²SCAN also puts its one empty majority-spin 4f level at or just above the Fermi level, which closes any real gap or makes it far too narrow.", "The magnetic order is undecided, since the lowest states are too close to rank with confidence.", "The gap depends on the order: in r²SCAN and on the same k-points, another state, with a net moment of 6.0 μB per formula unit, has a gap that is 0.10 eV narrower.", "In its magnetic order, a distortion strains the crystal by up to 0.3% and shifts atoms by up to 0.10 Å, which is averaged out in the structure that is given.", "The ground state's band edges weren't searched for again with spin–orbit coupling, so its gap with that may be too wide."]}, "run_times": {"this_property": ["r²SCAN single point with band energies, 7 runs (40 atoms, 96 k-points, spin-polarised): from 20 min (bands at 160 k-points) to 50 min (bands at 51 k-points) on 16 vCPUs (Intel Xeon), summing to 3.3 h.", "r²SCAN single point with band energies (40 atoms, 96 k-points, bands at 246 k-points, spin-polarised): 19 min on 32 vCPUs (Intel Xeon).", "BoltzTraP2, band interpolation and Boltzmann transport (40 atoms, 12 bands, 550 irreducible k-points): 6 s on 4 vCPUs (AMD EPYC).", "Together these used 63 vCPU-hours."]}}